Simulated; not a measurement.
{"fragment": "SiHCl", "formula": "SiHCl", "face": "Ru(0001)", "about": "Part of a network of reactions for the thermal atomic layer deposition of Ru on itself. The slab was cut from the crystal at rev-vdW-DF2's lattice (a = 2.711, c = 4.276 Å), and is 6.4 Å thick, with its lowest 50% of atoms held. In rev-vdW-DF2's tests of this slab with Cl, CO and an adatom, a finer k-mesh than the energies' moved an energy of adsorption by up to 0.01 eV (0.5%), a wider cell (where the site was the same) by 0.01 eV (0.6%), and more held layers by 0.07 eV (3.3%), where the percentages are of those energies' mean size.", "method": "Plane-wave PAW DFT. rev-vdW-DF2 made the structures and vibrations, from starts that learned potentials proposed, and r²SCAN+rVV10, optB88-vdW and RPBE are single points on those structures. optB88-vdW is close kin to rev-vdW-DF2, so their agreement shows little, and RPBE has no dispersion, so it binds large fragments too weakly. A star marks what is adsorbed. Each fragment is alone in its cell on a clean face, where a film that grows is crowded and rough. Energies are electronic, with no zero-point energy unless they say so. The slab is Ru64, with its lowest 32 atoms held, in a cell of 1.02 nm² by 22.5 Å, with a dipole correction. Its k-mesh is 2×2 shifted for structures and 3×3 shifted for energies, which are extrapolated from a Gaussian smearing of 0.2 eV. Each energy had a search for lower electronic states. rev-vdW-DF2's also tested for a magnet, and the other methods have spin only where it found one. Free molecules and solids were relaxed in rev-vdW-DF2 too, in cells and meshes of their own, and each method has one cutoff for them and the slab. Atoms count as bonded within 1.22 times the sum of their covalent radii plus 0.1 Å, and hollows of different stacking aren't told apart. Wavenumbers are with the slab held still, so by the reduced mass the stretch of a bond to one of its atoms is too low, by up to about half where that atom is much the lighter.", "search": "The learned potential PET-MAD relaxed 40 starts, which were made by docking it at random sites. It then tried 16 changes to the lowest. Another learned potential relaxed 96 more starts. DFT relaxed 6 of the proposed structures. Its state came from none of those searches' starts, but from a second search or a saddle's descent.", "known_errors": ["Against 9 binding energies of H, O and small molecules on Ru, Rh and Ir, derived from measurements, the mean absolute error was 0.33 eV (29% of the mean size) in rev-vdW-DF2, 0.49 (43%) in r²SCAN+rVV10, 0.33 (29%) in optB88-vdW and 0.29 (25%) in RPBE. In rev-vdW-DF2, all of them were too strong. RPBE's error is mostly that of NH₃ and two alkanes, which it binds too weakly or not at all. In rev-vdW-DF2, 7 differences between them of over 0.2 eV (0.61 on average) were 25% off, and 100% had the right sign. So rev-vdW-DF2 missed our pass mark (0.2 eV and 25%, with differences under 50% off and 85% right in sign). Trends between faces are barely tested. No measured case had a halogen, a precursor or a large ligand, or was on Mo or a compound.", "A random 75 early fragments were searched again, about three times as hard and from another seed. In rev-vdW-DF2 that found a state over 0.1 eV lower (3% of a mean formation energy) in 6 of them, by at most 0.8 eV. The larger ones among them had had about 50 to 65 starts on PET-MAD, where later ones have 112."], "first_starts_that_became_something_else_on_PET-MAD": {"SiCl* + H*": 16, "SiH* + Cl*": 8, "Cl* + H* + Si*": 4}, "formation_energy_eV": {"reaction": "SiH4(g) + HCl(g) → SiHCl* + 2 H2(g)", "rev-vdW-DF2": -2.91, "r²SCAN+rVV10": -3.18, "optB88-vdW": -2.78, "RPBE": -2.26, "range": "0.92 eV, 33% of their mean size (0.40 eV without RPBE)", "signs": "agree"}, "in_rev-vdW-DF2": {"bonded": "Si to 3 Ru; H to 1 Ru", "bonds_to_the_slab_Å": {"Si1–Ru(s)": [2.37, 2.37, 2.38], "H2–Ru(s)": [1.68]}, "own_bonds_Å": {"Si1–H2": 1.89, "Si1–Cl3": 2.06}, "bader_charge_e": 0.24, "bader_charges_e": {"Si1": 1.23, "H2": -0.27, "Cl3": -0.72}, "work_function_eV": {"clean": 5.3, "with_it": 5.32}, "d_band_centre_of_the_bonded_atoms_when_clean_eV": -1.46, "largest_move_of_a_slab_atom_Å": 0.09, "wavenumbers_cm-1": "56 63 184 201 228 372 522 595 1745", "poses_and_their_eV_above_it_on_the_structures_mesh": [["Si to 3 Ru; H to 1 Ru", 0.0], ["Si to 3 Ru; Cl to 1 Ru", 0.29], ["Si to 3 Ru; Cl to 1 Ru", 0.35], ["Si to 3 Ru; H to 1 Ru; Cl to 1 Ru", 0.41]], "structure_Å": "Si1 0.00 0.00 1.79; H2 -1.64 0.94 1.74; Cl3 0.03 -0.01 3.85; Ru(s) -0.02 -1.59 0.04; Ru(s) -1.43 0.82 0.07; Ru(s) 1.37 0.82 0.04"}, "doubts": ["Some of these results are doubtful; see the notes after them."], "notes_on_the_results": {"doubts": ["In DFT 1 of its 6 starts didn't stay whole, and the lowest of those became SiCl* + H*, so this minimum may be a high and short-lived one, whose energy is no guide to how strongly the face binds it."]}, "run_times": ["a search for a fragment's poses with the learned potential PET-MAD (67 atoms): 133 s on 16 vCPUs (AMD EPYC).", "relaxations with a learned potential, and not DFT (67 atoms): 10 s on one shared H100.", "rev-vdW-DF2 relaxation of a slab, 7 runs (64 to 67 atoms): 29 to 417 s each on 16 vCPUs (AMD EPYC, Intel Xeon).", "rev-vdW-DF2 single point on a slab, with a search for lower electronic states, 3 runs (64 to 67 atoms): 16 to 503 s each on 16 vCPUs (AMD EPYC).", "r²SCAN+rVV10 single point on a slab, with a search for lower electronic states, 2 runs (64 to 67 atoms): 130 to 283 s each on 16 vCPUs (AMD EPYC, Intel Xeon).", "optB88-vdW single point on a slab, with a search for lower electronic states, 2 runs (64 to 67 atoms): 32 to 91 s each on 16 vCPUs (AMD EPYC).", "RPBE single point on a slab, with a search for lower electronic states, 2 runs (64 to 67 atoms): 24 to 43 s each on 16 vCPUs (AMD EPYC).", "rev-vdW-DF2 force constants of an adsorbate by finite differences in the DFT code (67 atoms): 660 s on 16 vCPUs (Intel Xeon)."]}